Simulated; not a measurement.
{"material": "amorphous SiO₂/largely crystalline HfO₂ with an oxide layer of 50% C and 50% Sr", "family": "dipole layers between amorphous silica and largely crystalline hafnia", "design": {"dopant": "C", "codopant": "Sr", "share": 50}, "added_cations_1e14_per_cm2": {"C": 3.63, "Sr": 3.63}, "method": "Learned potentials made this structure. NEP89 quenched the two films, and PET-MAD relaxed them, and then, with every mass set to 25 u, melted the middle of the stack at 5000 K, held it at 3200 K for 4.5 ps, cooled it to 1400 K in 9 ps and then to 100 K, and relaxed it. r²SCAN at 500 eV (PAW, Γ point, dipole correction) then relaxed it for up to 12 steps, towards 0.12 eV/Å. Atoms tagged 0 stayed where the potentials put them, and those tagged 2 moved as one body. The undoped stacks' and crystalline oxides' values were calculated beforehand in the DFT code, with the same PAW files. A threshold shift is the vacuum step of a blank, which is the same stack with a layer of HfO₂, less this stack's. In trials with C alone, no chain of bonds joined the silica to the hafnia in 12 of 16 cells. The shift of such a cell is that of two separate faces with the oxide between them, and not of a bonded gate stack. About half of the carbon was free CO₂.", "check_against_measurements": "This method missed its check: for six elements, differences between mean shifts were 0.32 V off, where 0.25 was allowed and predicting no change gives 0.44. That supports a large change's direction, and not its size. The other quantities are unchecked. No measured shift was compared for C. Measured with Sr alone, in other stacks: the most negative of five caps of unknown dose (Kirsch et al., Applied Physics Letters, 2008), whose shifts were 0.25 to 0.6 V in size (Sivasubramani et al., VLSI Symposium 2007).", "limits": "There is no silicon channel, gate metal or fixed charge, and the layer was put at the interface by hand. The potentials have no explicit long-range electrostatics. PET-MAD's energies favour large dipoles more than r²SCAN's do, so it probably exaggerates differences between layers. The slab's free faces can set its gap. The melt's height is fixed by an assumed volume for each oxide, which the added thickness mostly repeats.", "note": "This is one small glass. Its step scatters from glass to glass by 0.6 to 1.2 V, depending on the layer, so only the mean of many is a prediction. A state's shares are as the DFT code divides it among the atoms, and another division would give other shares.", "zero_of_the_shifts": "The blank only adds HfO₂ to HfO₂, which should shift nothing, yet its vacuum step lies 0.26 ± 0.05 V from that of the stack with no layer, for an unknown cause. So the zero of these shifts is unsure by about that much, and those from the blank were mostly more negative than the measured ones.", "threshold_shift_of_all_cells_V": {"mean": -0.908, "standard_error": 0.102, "cells": 125, "mean_from_the_stack_with_no_layer": -0.639}, "r2SCAN": {"vacuum_step_hafnia_less_silica_eV": -2.274, "slab_gap_eV": 3.665, "highest_filled_state_shares": {"O": 0.96, "Si": 0.03, "Hf": 0.0, "Sr": 0.01, "C": 0.0}, "lowest_empty_state_shares": {"O": 0.39, "Si": 0.0, "Hf": 0.61, "Sr": 0.0, "C": 0.0}, "threshold_shift_V": 0.923, "largest_force_left_eV_per_angstrom": 0.24, "dopants": {"C": {"effective_coordination_number": 2.66, "oxygen_bond_angstrom": 1.251, "share_of_its_oxygens_on_Si": 0.0, "share_of_its_oxygens_on_Hf": 0.55}, "Sr": {"effective_coordination_number": 5.86, "oxygen_bond_angstrom": 2.592, "share_of_its_oxygens_on_Si": 0.21, "share_of_its_oxygens_on_Hf": 0.62}}, "Si_O_Si_bridges": 48, "oxygens_on_one_Si": 1, "O_O_bonds": 0}, "structure_from_the_learned_potentials": {"cell_angstrom": [10.5, 10.5, 30.0], "elements": "O O O O Si O O Si O Si O Si O O O O O Si Si O O Si Si Si O Si O O O Si O O O Si Si O O O Si O Si O O Si O Si O O Si O O O O O Si O O O O O O Si O Si Si O O O Si O O Si O O Hf O O O O O Hf O Hf Hf O O O Hf Hf O Hf Hf O O Hf Hf O O O O O O O O O Hf O O Hf Hf O O O O O O O Hf O O O Hf Hf Hf O Hf Hf O O O Hf O O O Hf O O O Hf O Hf O Hf O Sr C O O Sr O C O Sr C O C O O Sr O O O O O", "tags": "11101010110011101010101001111111010100000111000000000001100111001111000111221212221211212222211111112212122121221211212111211122221221122111212211111111111111111111", "positions_angstrom": [[2.374, 5.809, 11.569], [7.645, 8.389, 9.766], [9.702, 2.608, 12.257], [5.884, 2.443, 5.722], [0.643, 2.275, 11.488], [0.564, 1.267, 5.637], [7.123, 1.865, 12.177], [8.22, 1.629, 8.522], [8.638, 6.045, 9.7], [3.712, 5.334, 10.73], [4.979, 0.571, 7.488], [3.121, 4.092, 7.905], [6.435, 9.723, 11.855], [0.496, 9.059, 10.184], [10.126, 6.001, 11.844], [8.508, 2.124, 5.482], [0.566, 8.748, 12.975], [9.2, 8.319, 6.099], [1.37, 8.043, 9.253], [8.0, 7.351, 5.493], [5.76, 0.977, 10.036], [5.835, 0.018, 8.74], [7.675, 8.73, 11.358], [1.862, 1.843, 8.999], [3.276, 1.653, 5.853], [4.31, 7.775, 9.309], [8.968, 9.614, 11.695], [3.234, 4.96, 9.24], [0.69, 3.935, 10.695], [0.903, 5.494, 10.87], [8.416, 2.206, 10.005], [0.878, 6.511, 9.576], [7.012, 6.582, 7.77], [8.563, 5.881, 11.314], [3.934, 6.487, 6.392], [2.875, 8.303, 9.798], [9.583, 1.3, 7.719], [5.411, 6.386, 5.698], [4.66, 1.943, 6.672], [0.157, 7.94, 5.45], [6.974, 6.236, 6.169], [0.584, 0.603, 12.143], [3.202, 1.94, 9.937], [8.287, 2.8, 11.508], [1.915, 0.639, 7.908], [9.534, 1.0, 6.115], [1.792, 3.168, 8.037], [2.84, 7.321, 5.533], [8.152, 7.243, 8.73], [7.395, 0.229, 8.334], [2.162, 9.77, 5.647], [4.149, 7.168, 7.834], [7.429, 4.682, 5.851], [3.195, 5.057, 6.617], [1.643, 8.293, 6.03], [4.568, 1.381, 12.203], [4.726, 6.617, 10.442], [9.048, 9.944, 5.848], [7.467, 2.858, 7.764], [7.782, 7.181, 11.999], [4.27, 3.952, 11.408], [5.997, 0.819, 11.624], [4.41, 3.12, 7.761], [1.981, 0.748, 6.262], [3.551, 2.445, 11.455], [0.625, 1.621, 9.969], [5.291, 9.052, 9.141], [2.131, 2.528, 12.212], [7.337, 3.072, 6.156], [9.196, 7.953, 7.702], [1.437, 8.235, 7.627], [0.122, 9.608, 11.693], [4.616, 0.604, 19.382], [9.525, 3.823, 18.343], [2.203, 0.515, 24.122], [0.45, 6.913, 24.546], [6.88, 0.382, 20.504], [2.206, 9.761, 22.538], [3.623, 5.845, 20.641], [5.704, 9.769, 22.534], [9.202, 0.516, 24.12], [5.703, 7.242, 22.735], [5.41, 0.586, 17.381], [5.703, 0.518, 24.119], [0.38, 8.519, 20.83], [0.514, 5.942, 20.834], [5.703, 1.992, 22.729], [9.01, 1.556, 17.886], [7.454, 8.355, 23.018], [7.454, 4.473, 24.491], [5.703, 5.768, 24.123], [0.455, 3.101, 23.02], [3.954, 4.472, 24.495], [0.574, 3.245, 20.95], [9.347, 6.995, 20.485], [8.715, 10.324, 20.448], [7.744, 8.454, 20.833], [5.867, 7.2, 19.516], [1.821, 5.586, 18.816], [2.319, 2.771, 18.905], [0.453, 4.471, 24.491], [9.204, 7.237, 22.725], [0.888, 4.433, 14.134], [7.456, 6.915, 24.545], [1.313, 4.119, 16.331], [7.454, 3.105, 23.017], [2.203, 7.234, 22.732], [0.384, 1.246, 17.307], [3.952, 8.353, 23.022], [9.192, 3.758, 20.342], [7.454, 9.723, 24.493], [0.452, 9.72, 24.489], [7.41, 3.028, 20.962], [2.203, 1.984, 22.73], [5.842, 9.277, 18.02], [3.758, 8.6, 20.752], [3.951, 6.914, 24.55], [5.718, 5.534, 20.467], [9.204, 1.987, 22.73], [7.969, 5.522, 20.414], [3.926, 2.918, 20.95], [2.279, 4.234, 20.301], [3.953, 3.104, 23.02], [5.618, 9.138, 20.02], [2.012, 8.352, 18.331], [2.037, 2.223, 17.071], [2.203, 5.764, 24.124], [5.703, 4.52, 22.536], [3.952, 1.664, 24.546], [3.954, 9.722, 24.495], [2.101, 7.231, 20.086], [7.452, 1.666, 24.544], [9.201, 9.764, 22.535], [9.347, 1.668, 19.894], [5.754, 2.235, 20.059], [9.204, 4.514, 22.534], [0.453, 1.662, 24.549], [9.339, 6.079, 16.051], [0.0, 5.552, 17.459], [8.774, 10.116, 18.462], [9.203, 5.767, 24.117], [5.911, 6.795, 15.516], [0.454, 8.35, 23.017], [2.205, 4.513, 22.539], [0.28, 6.786, 14.185], [1.19, 3.681, 15.038], [3.676, 1.217, 16.702], [6.781, 1.829, 18.163], [7.814, 7.881, 17.117], [9.614, 7.007, 18.559], [7.813, 0.112, 15.547], [8.546, 1.156, 15.831], [2.42, 0.631, 20.428], [4.928, 6.27, 15.178], [6.533, 0.205, 15.659], [1.612, 8.236, 17.072], [3.951, 5.752, 14.844], [1.516, 9.23, 16.327], [0.311, 0.163, 14.61], [1.458, 2.42, 14.962], [7.924, 4.412, 11.615], [5.582, 4.072, 19.246], [8.383, 9.532, 15.226], [1.327, 7.054, 16.617]]}, "structure_after_r2SCAN": {"cell_angstrom": [10.5, 10.5, 30.0], "elements": "O O O O Si O O Si O Si O Si O O O O O Si Si O O Si Si Si O Si O O O Si O O O Si Si O O O Si O Si O O Si O Si O O Si O O O O O Si O O O O O O Si O Si Si O O O Si O O Si O O Hf O O O O O Hf O Hf Hf O O O Hf Hf O Hf Hf O O Hf Hf O O O O O O O O O Hf O O Hf Hf O O O O O O O Hf O O O Hf Hf Hf O Hf Hf O O O Hf O O O Hf O O O Hf O Hf O Hf O Sr C O O Sr O C O Sr C O C O O Sr O O O O O", "tags": "11101010110011101010101001111111010100000111000000000001100111001111000111221212221211212222211111112212122121221211212111211122221221122111212211111111111111111111", "positions_angstrom": [[2.365, 5.855, 11.534], [7.694, 8.398, 9.79], [9.706, 2.696, 12.232], [5.884, 2.443, 5.722], [0.613, 2.259, 11.466], [0.564, 1.267, 5.637], [7.116, 1.876, 12.184], [8.22, 1.629, 8.522], [8.655, 6.045, 9.7], [3.713, 5.327, 10.726], [4.979, 0.571, 7.488], [3.121, 4.092, 7.905], [6.531, 9.732, 11.865], [0.478, 9.103, 10.11], [10.146, 5.986, 11.838], [8.508, 2.124, 5.482], [1.138, 8.792, 12.747], [9.2, 8.319, 6.099], [1.37, 8.063, 9.238], [8.0, 7.351, 5.493], [5.758, 0.967, 10.047], [5.835, 0.018, 8.74], [7.728, 8.668, 11.394], [1.862, 1.843, 8.999], [3.276, 1.653, 5.853], [4.312, 7.773, 9.307], [9.105, 9.321, 11.879], [3.218, 4.949, 9.249], [0.778, 3.925, 10.709], [0.896, 5.496, 10.821], [8.414, 2.188, 10.014], [0.871, 6.524, 9.55], [7.012, 6.582, 7.77], [8.57, 5.866, 11.315], [3.934, 6.487, 6.392], [2.875, 8.295, 9.806], [9.583, 1.3, 7.719], [5.411, 6.386, 5.698], [4.66, 1.943, 6.672], [0.157, 7.94, 5.45], [6.974, 6.236, 6.169], [0.462, 0.615, 12.111], [3.192, 1.931, 9.951], [8.275, 2.806, 11.505], [1.915, 0.639, 7.908], [9.534, 1.0, 6.115], [1.792, 3.168, 8.037], [2.84, 7.321, 5.533], [8.152, 7.243, 8.73], [7.395, 0.229, 8.334], [2.162, 9.77, 5.647], [4.149, 7.168, 7.834], [7.429, 4.682, 5.851], [3.195, 5.057, 6.617], [1.643, 8.293, 6.03], [4.562, 1.328, 12.205], [4.728, 6.602, 10.433], [9.048, 9.944, 5.848], [7.467, 2.858, 7.764], [7.706, 7.104, 11.994], [4.217, 3.936, 11.432], [6.022, 0.804, 11.627], [4.41, 3.12, 7.761], [1.981, 0.748, 6.262], [3.542, 2.416, 11.471], [0.611, 1.634, 9.947], [5.304, 9.044, 9.15], [2.108, 2.383, 12.239], [7.337, 3.072, 6.156], [9.196, 7.953, 7.702], [1.437, 8.235, 7.627], [0.223, 9.564, 11.676], [6.105, 0.626, 19.146], [10.971, 3.872, 18.106], [3.676, 0.538, 23.87], [1.923, 6.937, 24.294], [8.366, 0.425, 20.265], [3.679, 9.785, 22.286], [5.08, 5.867, 20.388], [7.176, 9.792, 22.282], [10.675, 0.54, 23.868], [7.176, 7.266, 22.483], [6.897, 0.572, 17.134], [7.176, 0.542, 23.867], [1.864, 8.532, 20.584], [1.938, 5.94, 20.556], [7.176, 2.015, 22.477], [10.474, 1.615, 17.615], [8.927, 8.379, 22.766], [8.926, 4.497, 24.239], [7.176, 5.792, 23.871], [1.927, 3.125, 22.768], [5.427, 4.496, 24.243], [2.052, 3.256, 20.704], [10.793, 7.026, 20.233], [10.196, 10.38, 20.181], [9.217, 8.499, 20.584], [7.339, 7.218, 19.297], [3.289, 5.622, 18.567], [3.783, 2.767, 18.656], [1.926, 4.495, 24.239], [10.676, 7.26, 22.473], [2.342, 4.581, 14.025], [8.929, 6.939, 24.293], [2.791, 4.172, 16.189], [8.927, 3.129, 22.765], [3.676, 7.258, 22.48], [1.832, 1.326, 16.963], [5.425, 8.377, 22.77], [10.677, 3.801, 20.098], [8.926, 9.747, 24.241], [1.924, 9.744, 24.237], [8.882, 3.065, 20.71], [3.676, 2.008, 22.478], [7.335, 9.284, 17.811], [5.226, 8.632, 20.5], [5.424, 6.938, 24.298], [7.173, 5.549, 20.228], [10.677, 2.011, 22.479], [9.428, 5.555, 20.187], [5.412, 2.965, 20.695], [3.75, 4.243, 20.033], [5.425, 3.128, 22.768], [7.101, 9.164, 19.793], [3.444, 8.382, 18.074], [3.532, 2.228, 16.812], [3.676, 5.788, 23.872], [7.175, 4.544, 22.284], [5.425, 1.688, 24.294], [5.427, 9.746, 24.243], [3.556, 7.25, 19.812], [8.925, 1.689, 24.292], [10.674, 9.788, 22.283], [10.822, 1.714, 19.634], [7.243, 2.269, 19.776], [10.677, 4.538, 22.282], [1.926, 1.686, 24.297], [10.666, 6.022, 15.86], [1.431, 5.604, 17.208], [10.249, 10.183, 18.206], [10.676, 5.791, 23.866], [7.27, 7.03, 15.168], [1.927, 8.374, 22.765], [3.678, 4.537, 22.287], [1.26, 6.764, 13.85], [2.746, 3.815, 14.874], [5.165, 1.205, 16.488], [8.248, 1.849, 17.906], [9.182, 7.826, 16.907], [11.052, 7.048, 18.316], [9.31, 0.09, 15.36], [9.999, 1.186, 15.571], [3.893, 0.59, 20.14], [6.31, 6.628, 14.638], [8.025, 0.156, 15.45], [3.035, 8.322, 16.802], [5.351, 6.224, 14.135], [3.053, 9.331, 16.075], [1.716, 0.264, 14.238], [3.197, 2.611, 14.711], [7.9, 4.412, 11.6], [7.058, 4.117, 18.974], [9.92, 9.514, 15.131], [2.628, 7.175, 16.343]]}, "run_times": ["melt and quench of 2 cells with the learned potential PET-MAD, 64 runs (164 atoms): 3,120 to 6,365 s each on 4 vCPUs (AMD EPYC, Intel Xeon).", "r²SCAN relaxation, 126 runs (164 atoms): 110 to 1,113 s each on 16 vCPUs (AMD EPYC, Intel Xeon).", "HSE06 single point, 4 runs (164 atoms): 417 to 576 s each on 16 vCPUs (AMD EPYC)."]}